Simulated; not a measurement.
{"formula": "LiInNpBr6", "space_group": "P-31c", "property": "magnetic ground state among collinear orders", "method": {"name": "r²SCAN+U (U = 1 eV on Np)", "program": "dft", "known_error": "Our tests don't give its error for the magnetic order of a compound of Np or Pu, and it can choose the wrong order, or give one to a crystal that really has none."}, "notes": ["The moments are spins alone, and a site's is that within a sphere whose radius is about 0.4 of its atom's shortest bond.", "The values with spin–orbit coupling rest on a further run, with no atom moved and the spins started along c. All the others leave it out. A small change in an actinide's spin doesn't show that the coupling matters little.", "The moments on neptunium are the spins alone, without the orbital moment, which opposes the spin and is usually as large or larger. The real moments on neptunium, and their order, may be quite different, or they may vanish."], "caution": "Some of these results are doubtful; see the notes after them.", "structure": {"cell": {"a": 7.126, "c": 14.248}, "sites": [["Li", "2c", "1/3", "2/3", 0.25], ["In", "2b", 0, 0, 0], ["Np", "2d", "2/3", "1/3", 0.25], ["Br", "12i", -0.001, 0.3628, 0.6386]], "relaxed_in": "r²SCAN+U (U = 1 eV on Np)", "starting_structure": "a calculated one from the Alexandria database"}, "values": {"magnetic_order": "antiferromagnetic", "kind_of_order_is_decided_in_this_method": false, "net_moment_μB_per_formula_unit": 0.0, "site_moments_μB": {"Np": [3.01, -3.01], "Br": [0.03, -0.03]}, "with_spin_orbit": {"sizes_of_spin_moments_μB": {"Np": 2.86}}, "without_it_on_the_same_k_points": {"sizes_of_spin_moments_μB": {"Np": 3.02}}, "list_of_orders": [{"order": "the ground state's order (spins opposed in none of the Np–Np pairs at 7.13 Å and all at 8.23 Å)", "energy_meV_per_magnetic_atom": -0.2}, {"order": "spins opposed in none of the Np–Np pairs at 7.13 Å and half at 8.23 Å", "energy_meV_per_magnetic_atom": -0.1}, {"order": "spins opposed in 2/3 of the Np–Np pairs at 7.13 Å and 1/3 at 8.23 Å", "energy_meV_per_magnetic_atom": 0.0}, {"order": "parallel spins", "energy_meV_per_magnetic_atom": 0}]}, "ground_state": {"method": "r²SCAN+U", "program": "dft", "energy_above_hull_meV_per_atom": 114}, "notes_on_the_results": {"notes": ["By their coarse meshes of k-points, the list's energies can be several meV off.", "The magnetic order is undecided, since the lowest states are too close to rank with confidence. One of them has a net moment of 3.0 μB per formula unit, and the values are for another. Spins are parallel out to 7.13 Å, and opposed in all of the Np–Np pairs at 8.23 Å and in all at 10.88 Å. The spins form alternating (001) layers, 7.1 Å apart. With its spins parallel, the net moment is 3.00 μB per formula unit, which counts the spin outside the spheres too. The spins lie 7.1 Å or more apart and hardly couple, so they would be paramagnetic at all but the lowest temperatures.", "This is the lowest state found from six collinear starts. The list's distances and energies, per Np, are from rougher runs with fewer k-points, on the structure relaxed from parallel spins. With the full k-points, and relaxed only where that promised a gain, this state lies 0.2 meV per Np below parallel spins. Relaxing this order promised next to no gain, so its structure is the one to which the parallel start relaxed. The gap depends on the order: in r²SCAN+U and on the same k-points, another state, with a net moment of 3.0 μB per formula unit, has a gap that is 0.07 eV narrower. The list leaves out further states, from +0.1 up.", "The electrons with a U may settle in several states, and this is the lowest that a search found in this cell. A run that starts from free atoms' orbitals, with high parallel spins, ends instead in a metal. That lies 66 meV per atom above the lowest state that a search of the orbitals finds, with both on a starting guess that a learned potential had relaxed and DFT hadn't."]}}